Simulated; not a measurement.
{"formula": "LiSr2Si3", "space_group": "Fddd", "property": "Seebeck coefficient against doping and temperature", "of": {"carriers": "electrons"}, "method": {"name": "Boltzmann equation at a constant relaxation time, on r²SCAN's bands with spin–orbit coupling", "program": "The DFT code and BoltzTraP2 26.3.1", "known_error": "In our tests on six undoped semimetals at 300 K, it had the wrong sign in four, and missed the measured coefficients by 9 to 177 μV/K. In later tests with the DFT code on ScAs and WSi₂, whose bands overlap by over 1 eV, it had the right signs, and missed their small coefficients by up to 7 μV/K. In our tests on 18 doped crystals with gaps under 1 eV in r²SCAN, it missed 76 measured coefficients by 24 μV/K in the median, and nine in ten by under 100. Our checks add no k-points between the lines that a note describes, so a value can occasionally be off by several times what they show, above all where many bands cross near an edge, as in a supercell."}, "notes": ["Each mass is that of one parabolic band with as many electrons and the same conductivity or Seebeck coefficient. Those are of the electrons alone, and count the undoped crystal's own among them.", "The values without an axis are for grains of all orientations side by side.", "While one sign of carrier conducts, the coefficient depends on how the relaxation time changes with energy, and not on its length. The second set of values has scattering in proportion to the density of states, which in doped crystals missed measurements by more, nearly always falling short, and sometimes had the wrong sign.", "Doping only moves the Fermi level in the static crystal's bands, which is crude at 10²¹ per cm³. Phonon drag and polarons are left out, and whether the crystal can be so doped or so heated isn't calculated."], "caution": "Some of these results are doubtful; see the notes after them.", "values": {"net_doping_per_cm3": [1e+18, 1e+19, 1e+20, 1e+21], "seebeck_coefficient_microvolt_per_K": {"300 K": [21, -1, -135, -68], "600 K": [-23, -28, -80, -116], "900 K": [-48, -50, -72, -131]}, "seebeck_coefficient_with_scattering_by_density_of_states_microvolt_per_K": {"300 K": [13, 0, -75, -28], "600 K": [7, 4, -26, -64], "900 K": [5, 4, -10, -71]}, "seebeck_coefficient_by_axis_microvolt_per_K": {"a": {"300 K": [-147, -159, -175, -59], "600 K": [-148, -151, -170, -109], "900 K": [-142, -143, -154, -134]}, "b": {"300 K": [75, 54, -118, -79], "600 K": [-1, -7, -62, -128], "900 K": [-43, -46, -69, -139]}, "c": {"300 K": [142, 129, -26, -42], "600 K": [148, 146, 117, -70], "900 K": [127, 127, 118, -37]}}, "conductivity_over_relaxation_time_1e18_per_ohm_m_s": {"300 K": [2.2, 2.2, 3.4, 26], "600 K": [6.9, 6.9, 7.4, 26], "900 K": [12, 12, 13, 26]}, "conductivity_over_relaxation_time_by_axis_1e18_per_ohm_m_s": {"a": {"300 K": [2.0, 2.2, 4.8, 39], "600 K": [6.8, 6.9, 8.7, 37], "900 K": [12, 13, 14, 36]}, "b": {"300 K": [3.4, 3.3, 4.1, 36], "600 K": [10, 10, 10, 37], "900 K": [18, 18, 19, 39]}, "c": {"300 K": [1.3, 1.2, 1.1, 4.1], "600 K": [3.7, 3.6, 3.0, 3.9], "900 K": [6.3, 6.2, 5.6, 4.6]}}, "undoped_seebeck_coefficient_microvolt_per_K": {"300 K": 23, "600 K": -22, "900 K": -47}, "undoped_seebeck_coefficient_with_scattering_by_density_of_states_microvolt_per_K": {"300 K": 14, "600 K": 7, "900 K": 5}, "undoped_seebeck_coefficient_by_axis_microvolt_per_K": {"a": {"300 K": -145, "600 K": -147, "900 K": -142}, "b": {"300 K": 77, "600 K": -1, "900 K": -43}, "c": {"300 K": 144, "600 K": 149, "900 K": 127}}, "undoped_conductivity_over_relaxation_time_1e18_per_ohm_m_s": {"300 K": 2.2, "600 K": 6.9, "900 K": 12}, "undoped_conductivity_over_relaxation_time_by_axis_1e18_per_ohm_m_s": {"a": {"300 K": 2.0, "600 K": 6.8, "900 K": 12}, "b": {"300 K": 3.4, "600 K": 10, "900 K": 18}, "c": {"300 K": 1.3, "600 K": 3.7, "900 K": 6.3}}, "undoped_carriers_of_each_sign_per_cm3": {"300 K": 3.7e+19, "600 K": 1.3e+20, "900 K": 2.6e+20}, "fermi_level_above_the_conduction_band_bottom_eV": {"300 K": [0.0, 0.01, 0.04, 0.19], "600 K": [0.0, 0.01, 0.03, 0.17], "900 K": [0.0, 0.0, 0.02, 0.15]}, "conductivity_mass_in_electron_masses": {"300 K": [1.0, 1.0, 1.0, 1.1], "600 K": [1.0, 1.0, 1.0, 1.1], "900 K": [1.1, 1.1, 1.1, 1.2]}, "seebeck_mass_in_electron_masses": {"300 K": [1.9, 1.9, 2.0, 2.3], "600 K": [2.1, 2.1, 2.1, 2.3], "900 K": [2.1, 2.1, 2.1, 2.1]}, "highest_power_factor_over_relaxation_time_1e10_W_per_m_K2_s": {"300 K": 12, "600 K": 35, "900 K": 45}, "doping_at_that_power_factor_per_cm3": {"300 K": 4e+20, "600 K": 1e+21, "900 K": 1e+21}, "seebeck_coefficient_at_that_power_factor_microvolt_per_K": {"300 K": -105, "600 K": -116, "900 K": -131}, "gap_of_these_bands_eV": 0.01}, "structure": {"origin_choice": 2, "cell": {"a": 8.523, "b": 14.813, "c": 18.245}, "sites": [["Li", "16f", 0.125, 0.2922, 0.125], ["Sr", "16g", 0.125, 0.125, 0.0009], ["Sr", "16g", 0.125, 0.125, 0.5006], ["Si", "16f", 0.125, 0.4642, 0.125], ["Si", "32h", 0.1154, 0.2949, 0.878]], "relaxed_in": "r²SCAN", "starting_structure": "a calculated one from the Materials Project"}, "ground_state": {"method": "r²SCAN", "program": "dft", "energy_above_hull_meV_per_atom": 0, "magnetic_order": "none"}, "notes_on_the_results": {"notes": ["The undoped crystal's own electrons and holes change the coefficient by 10 μV/K or more up to 10²⁰ per cm³ at 300 K, up to 10²⁰ at 600 K and up to 10²¹ at 900 K, and the second set's often at heavier doping and lower temperature too. Those values, of which some even have their sign reversed, hang on the gap, and on giving electrons and holes the same relaxation time. r²SCAN usually makes a gap too narrow.", "The bands have next to no gap or overlap, against a gap or overlap of under 0.05 eV without spin–orbit coupling. A narrow gap or an overlap can change much with the method, and these results with it.", "Within 0.3 eV of their bottom, the conduction bands have minima at Γ (one valley) and at a point near k = (0, 0, 0.53) (2 valleys, 0.06 eV higher). Here k is in the reciprocal axes of the conventional cell. Valleys with a barrier of under 15 meV between them count as one. Where two bands cross, the interpolation can make the crossing look like a valley.", "The sums count the calculated bands' states within 1.2 eV of the band edges, with BoltzTraP2's limit on the Fermi function's argument (fd._FD_XMAX) set to 60. For the second set, our script finds the mean squared velocity at each energy in bins of 0.005 meV, on up to eight randomly shifted k-meshes.", "BoltzTraP2 interpolated the bands from 435 k-points that symmetry leaves distinct, and misses further points near the edges by about 2 meV. The crystal's lattice planes lie up to 9.1 Å apart, so each k-point near a band edge was put on a line of 16 across the zone, at right angles to those planes. As a check, the sums were repeated with lines of half as many, and with a Fourier series that is smoother from one line to the next, and on a coarser mesh of the interpolated bands, each time with other random shifts. That changes the given tables of Seebeck coefficients and conductivities by 3% or less, with a coefficient's size taken as at least 86 μV/K and at most 500.", "If the real crystal has a gap, even HSE06 may leave it too narrow or closed, since the structure was relaxed without one, which can move the bonds that set it.", "The undoped values hang on the gap, and the coefficient above all on the assumption that electrons and holes have the same relaxation time. At 600 and 900 K the two sets disagree even in its sign, so the bands alone don't settle it.", "The highest power factor is sought among the dopings of 10¹⁷ to 10²¹ per cm³ that give the coefficient the carriers' own sign, and leave the Fermi level within 0.5 eV of the gap. At 600 and 900 K it is still rising at one of those limits.", "The remaining notes are on the crystal's structure and ground state.", "The ground state's bands, in r²SCAN, touch or overlap only slightly, and that functional can close a real gap."]}, "run_times": {"this_property": ["r²SCAN+SOC single point with band energies, 3 runs (24 atoms, 5×5×5 k-mesh): from 84 s (bands at 24 k-points) to 2.3 min (bands at 107 k-points) on 16 vCPUs, summing to 5.6 min.", "r²SCAN+SOC single point with band energies (24 atoms, 5×5×5 k-mesh, bands at 225 k-points): 4.5 min on 16 vCPUs (Intel Xeon).", "BoltzTraP2, band interpolation and Boltzmann transport, 4 runs (24 atoms, 13 bands): from 11 s (318 irreducible k-points) to 36 s (435 irreducible k-points) on 4 vCPUs (AMD EPYC), summing to 76 s.", "BoltzTraP2, band interpolation and search for valleys (24 atoms, 13 bands, 216 irreducible k-points): 3 s on 4 vCPUs (AMD EPYC).", "Together these used 2.8 vCPU-hours."]}}